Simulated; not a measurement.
{"formula": "Ti2CrRu", "space_group": "P4/mmm", "property": "Mössbauer parameters", "of": {"nucleus": "99Ru"}, "method": {"name": "r²SCAN", "program": "dft", "known_error": "In our tests its isomer shifts missed 11 measured ones by 0.06 mm/s on average, of a range of 1.9."}, "notes": ["The parameters are for atoms at rest. Velocities are for the γ ray of 89.4 keV. The coupling is eQVzz, for the excited level's tabulated quadrupole moment Q of +231 mb (Stone, IAEA, INDC(NDS)-0833, 2021).", "The hyperfine field rests on the calculated magnetic order, leaves out its orbital and dipolar parts, which can be as large, and isn't given as a value. In our tests on two oxides, with parallel spins, it was 0.9 and 2.9 times the measured one.", "The isomer shift is against Ru metal, from the density at the nucleus by a straight line that is fitted to the measured shifts of 11 sites. Four of those are complex ions, which we calculated in salts of our own choice. We haven't compared this nucleus's calculated couplings with measured ones.", "The gradients are those of the magnetic state, whose order, uneven filling of the orbitals or slight distortion can give a site a gradient or an asymmetry that the structure's symmetry forbids.", "The remaining notes are on the crystal's structure and ground state.", "r²SCAN puts the magnetic metals Cr, Fe and Co too low in energy beside many of their compounds, so one that has been made can seem unstable, most of all where that element is among its competing phases.", "r²SCAN can give a metal moments that are too large, or that the real one lacks, and can choose the wrong order."], "caution": "Some of these results are doubtful; see the notes after them.", "structure": {"cell": {"a": 4.35, "c": 3.068}, "sites": [["Ti", "2e", 0, 0.5, 0.5], ["Cr", "1a", 0, 0, 0], ["Ru", "1c", 0.5, 0.5, 0]], "relaxed_in": "r²SCAN", "starting_structure": "a calculated one from the Alexandria database"}, "values": {"sites": {"Ru": {"isomer_shift_mm_per_s": 0.1, "quadrupole_coupling_mm_per_s": 0.09, "Vzz_1e21_V_per_m2": 1.15, "asymmetry": 0, "Vzz_axis": "along c", "contact_hyperfine_field_T": null}}}, "ground_state": {"method": "r²SCAN", "program": "dft", "energy_above_hull_meV_per_atom": 50, "magnetic_order": "ferromagnetic"}, "notes_on_the_results": {"notes": ["At Ru, a coarser mesh of k-points changes the quadrupole coupling by 0.01 mm/s.", "At Ru the calculation gives a contact hyperfine field of −12.7 T, counted as positive along the crystal's net spin moment.", "By Löwdin's projections, Ru's d orbitals hold 7.44 electrons, and dxy + dx²−y² − (dxz + dyz)/2 − dz² is −0.01, with z along the axis of Vzz. These counts move charge from anions to cations, so they compare only between sites with like neighbours, and to about 0.03 electron. A positive imbalance makes Vzz more positive, but uneven p orbitals, which aren't counted, often outweigh it."]}, "run_times": {"this_property": ["r²SCAN single point with electric field gradients, 2 runs (4 atoms, spin-polarised): 22 s (6,664 k-points) and 50 s (16,848 k-points) on 16 vCPUs (AMD EPYC).", "r²SCAN single point (4 atoms, 4,096 k-points, spin-polarised): 83 s on 4 vCPUs (Intel Xeon).", "Together these used 25 vCPU-minutes."]}}